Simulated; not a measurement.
{"formula": "Ba4Y2Cu6O13", "space_group": "Pmmm", "property": "electric field gradients and quadrupole couplings", "method": {"name": "r²SCAN", "program": "dft", "known_error": "In our tests on 74 crystals, none a known magnet or with a U, 83 quadrupole couplings lay typically 10% from the measured ones, but small ones can be far off, and in four salts with nearly degenerate d orbitals Fe's Mössbauer splittings were mostly 1.6 to 3 times too large."}, "notes": ["The gradients are for atoms at rest. Vzz is the tensor's principal value of largest size. A coupling is the size of eQVzz/h, for the isotope's tabulated quadrupole moment Q (Stone, IAEA, INDC(NDS)-0833, 2021). A site's number counts its element's sites in the structure's order.", "The gradients are those of the magnetic state, whose order, uneven filling of the orbitals or slight distortion can give a site a gradient or an asymmetry that the structure's symmetry forbids. Where it makes a site's atoms differ, the largest is given. An NQR line leaves out the hyperfine field of that order, which would split it.", "The remaining notes are on the crystal's structure and ground state.", "r²SCAN binds monovalent Cu in oxides too weakly against divalent Cu and the metal, by about 0.1 eV for each Cu atom in our test against measurement. So it makes Cu₂O unstable against CuO and Cu, though the real one is stable.", "Without a U, r²SCAN can turn an insulating oxide or halide with moments into a metal.", "r²SCAN can give a metal moments that are too large, or that the real one lacks, and can choose the wrong order."], "caution": "The crystal's structure or ground state is in some doubt; see the notes after the results.", "structure": {"cell": {"a": 3.867, "b": 7.659, "c": 11.747}, "sites": [["Ba", "4u", 0, 0.2436, 0.3119], ["Y", "2m", 0, 0.251, 0], ["Cu", "1d", 0.5, 0, 0.5], ["Cu", "1h", 0.5, 0.5, 0.5], ["Cu", "2s", 0.5, 0, 0.1399], ["Cu", "2t", 0.5, 0.5, 0.1404], ["O", "1c", 0, 0, 0.5], ["O", "2q", 0, 0, 0.122], ["O", "2r", 0, 0.5, 0.1218], ["O", "2s", 0.5, 0, 0.3413], ["O", "2t", 0.5, 0.5, 0.3491], ["O", "4v", 0.5, 0.2501, 0.1215]], "relaxed_in": "r²SCAN", "starting_structure": "a calculated one from the Materials Project"}, "values": {"sites": {"Ba": {"Vzz_1e21_V_per_m2": 12.7, "asymmetry": 0.35, "isotope": "137Ba", "quadrupole_coupling_size_MHz": 72.6, "highest_NQR_line_MHz": 37.0}, "Y": {"Vzz_1e21_V_per_m2": -2.0, "asymmetry": 0.54}, "Cu1": {"Vzz_1e21_V_per_m2": 6.43, "asymmetry": 0.79, "Vzz_axis": "along a (towards a neighbouring O)", "isotope": "63Cu", "quadrupole_coupling_size_MHz": 34.2, "highest_NQR_line_MHz": 18.8}, "Cu2": {"Vzz_1e21_V_per_m2": -10.9, "asymmetry": 0.0, "Vzz_axis": "along c (towards a neighbouring O)", "isotope": "63Cu", "quadrupole_coupling_size_MHz": 58.1, "highest_NQR_line_MHz": 29.1}, "Cu3": {"Vzz_1e21_V_per_m2": -6.5, "asymmetry": 0.02, "Vzz_axis": "along c", "isotope": "63Cu", "quadrupole_coupling_size_MHz": 34.6, "highest_NQR_line_MHz": 17.3}, "Cu4": {"Vzz_1e21_V_per_m2": -7.18, "asymmetry": 0.06, "Vzz_axis": "along c", "isotope": "63Cu", "quadrupole_coupling_size_MHz": 38.2, "highest_NQR_line_MHz": 19.1}, "O1": {"Vzz_1e21_V_per_m2": 17.8, "asymmetry": 0.46, "isotope": "17O", "quadrupole_coupling_size_MHz": 11.0, "highest_NQR_line_MHz": 3.19}, "O2": {"Vzz_1e21_V_per_m2": 10.8, "asymmetry": 0.22, "isotope": "17O", "quadrupole_coupling_size_MHz": 6.7, "highest_NQR_line_MHz": 1.99}, "O3": {"Vzz_1e21_V_per_m2": 11.1, "asymmetry": 0.21, "isotope": "17O", "quadrupole_coupling_size_MHz": 6.85, "highest_NQR_line_MHz": 2.04}, "O4": {"Vzz_1e21_V_per_m2": 11.9, "asymmetry": 0.29, "isotope": "17O", "quadrupole_coupling_size_MHz": 7.35, "highest_NQR_line_MHz": 2.17}, "O5": {"Vzz_1e21_V_per_m2": 6.5, "asymmetry": 0.01, "isotope": "17O", "quadrupole_coupling_size_MHz": 4.03, "highest_NQR_line_MHz": 1.21}, "O6": {"Vzz_1e21_V_per_m2": 10.9, "asymmetry": 0.23, "isotope": "17O", "quadrupole_coupling_size_MHz": 6.74, "highest_NQR_line_MHz": 2.0}}}, "ground_state": {"method": "r²SCAN", "program": "dft", "energy_above_hull_meV_per_atom": 4, "magnetic_order": "antiferromagnetic"}, "notes_on_the_results": {"notes": ["By Löwdin's projections, Cu2's d orbitals hold 9.53 electrons, and dxy + dx²−y² − (dxz + dyz)/2 − dz² is +0.37, with z along the axis of Vzz; Cu3's d orbitals hold 9.32 electrons, and dxy + dx²−y² − (dxz + dyz)/2 − dz² is −0.47, with z along the axis of Vzz; Cu4's d orbitals hold 9.33 electrons, and dxy + dx²−y² − (dxz + dyz)/2 − dz² is −0.50, with z along the axis of Vzz. These counts move charge from anions to cations, so they compare only between sites with like neighbours, and to about 0.03 electron. A positive imbalance makes Vzz more positive, but uneven p orbitals, which aren't counted, often outweigh it.", "At Ba, Y, O1, O2, O3, O4, O5 and O6, a coarser mesh of k-points may change the gradient by up to a quarter, or by 0.04 × 10²¹ V/m² where it is small.", "The remaining notes are on the crystal's structure and ground state.", "Learned potentials relaxed some other structures of this formula and put them higher, and DFT didn't calculate them, so one may still be lower."]}, "run_times": {"this_property": ["r²SCAN single point with electric field gradients, 2 runs (50 atoms, spin-polarised): 4.5 min (72 k-points) and 4.7 min (150 k-points) on 16 vCPUs (AMD EPYC).", "r²SCAN single point (50 atoms, 150 k-points, spin-polarised): 4.8 min on 16 vCPUs (AMD EPYC).", "Together these used 3.7 vCPU-hours."]}}